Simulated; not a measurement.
{"formula": "Re2Al", "space_group": "I4/mmm", "property": "relaxed structure and ground state", "method": {"name": "PBE0", "program": "dft", "in_general": "The crystal is relaxed with density functional theory in a plane-wave PAW code, using PBE0, a hybrid functional with a quarter of exact exchange, with spin. DFT starts from a learned potential's guess (PET-MAD or PET-OMat) where that lies near the starting structure, and from the starting structure too where the guess goes far. A few collinear magnetic orders are tried wherever a moment survives, and the relaxation keeps the starting symmetry unless such an order lowers it. All this is at 0 K, for perfectly ordered crystals, without zero-point energy, spin–orbit coupling, a Hubbard U or long-range dispersion forces. Here r²SCAN relaxes each crystal first and searches its magnetic orders. PBE0 then relaxes it again on a coarser k-mesh, and its energy is corrected to the usual mesh by the change that r²SCAN shows between the two. In HSE06, where we tested it, that leaves an error of about 2 meV per atom in an insulator, and up to 20 in a metal. Where both functionals give a crystal no moments and a gap of over 0.15 eV, and r²SCAN shows that the coarser mesh displaces its structure, that is corrected in the same way."}, "notes": ["PBE0 began from r²SCAN's result, and ran on a coarser k-mesh. Its energy is corrected to the usual mesh by the change that r²SCAN shows between the two, which in a metal leaves it uncertain by 5 to 20 meV per atom."], "values": {"volume_Å3_per_atom": 14.1, "density_g_per_cm3": 15.68, "formation_energy_eV_per_atom": -0.367, "band_gap_eV": 0.0, "magnetic_order": "none"}, "structure": {"cell": {"a": 2.988, "c": 9.478}, "sites": [["Re", "4e", 0, 0, 0.3297], ["Al", "2a", 0, 0, 0]], "relaxed_in": "PBE0", "starting_structure": "a calculated one from the Materials Project", "before_relaxation": {"space_group": "I4/mmm", "cell": {"a": 2.994, "c": 9.54}, "sites": [["Re", "4e", 0, 0, 0.331], ["Al", "2a", 0, 0, 0]]}}, "notes_on_the_results": {"notes": ["Relaxed Re₂Al: space group I4/mmm, 3 atoms in the primitive cell, 14.10 Å³ per atom, 15.68 g/cm³", "Neighbours: Re has 9 Re (4 at 2.60, 4 at 2.99 and 1 at 3.23 Å) and 4 Al at 2.66 Å [1 more Al at 3.12 Å]. Al has 8 Re at 2.66 Å and 4 Al at 2.99 Å.", "Formation energy: −0.367 eV per atom, from hcp Re (space group P6_3/mmc) and fcc Al (space group Fm-3m).", "Magnetism: no moments. No lower state with moments came from a search in r²SCAN, or from a start with high spins in PBE0.", "r²SCAN had relaxed the crystal to 14.20 Å³ per atom.", "Band gap (PBE0): none, so it is a metal."]}, "run_times": {"this_calculation": ["r²SCAN single point, 6 runs (3 atoms): from 3 s (512 k-points) to 7 s (6,561 k-points) on 4 vCPUs (AMD EPYC), summing to 32 s.", "r²SCAN relaxation (3 atoms, 972 k-points, 5 steps): 9 s on 4 vCPUs (AMD EPYC).", "r²SCAN relaxation (3 atoms, 6,561 k-points, 6 steps): 9 s on 16 vCPUs (AMD EPYC).", "PBE0 single point, 3 runs (3 atoms, 512 k-points): from 18 min to 89 min (spin-polarised) on 16 vCPUs (AMD EPYC), summing to 2.6 h.", "PBE0 relaxation (3 atoms, 512 k-points, 6 steps): 48 min on 16 vCPUs (AMD EPYC).", "Together these used 55 vCPU-hours."]}}